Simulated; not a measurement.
{"formula": "AgAl", "space_group": "P-6m2", "property": "relaxed structure and formation energy", "method": {"name": "r²SCAN", "program": "dft", "known_error": "On alloys and other crystals with few anions or none in our tests, it missed measured formation enthalpies by 0.05 eV per atom and volumes by 1.5% on average. Its competing phases and elements may have used any of our builds. Put on one zero, their energies agreed within 0.13 meV per atom in nine of ten, but about one magnetic run in fifty ended in another state."}, "notes": ["A learned potential took the relaxation's first steps, and DFT finished it. No distortion of lower symmetry was looked for, except any that an order of spins or orbitals brings, so the crystal may be unstable against one.", "The hull is built from a list of measured and predicted phases of these elements, in the same method. Most of those were relaxed by a learned potential and then loosely by DFT, which in a few left the potential's cell as it was.", "In our tests the cohesive energies of 22 transition metals missed by 0.4 eV per atom on average, and a compound carries its elements' errors in proportion.", "The states at the Fermi level are averaged over about 0.1 eV.", "The formation energy is relative to fcc Ag and fcc Al.", "The relaxed crystal is itself among the listed phases, one from the Materials Project."], "values": {"formation_energy_eV_per_atom": -0.021, "energy_above_hull_meV_per_atom": 22, "cohesive_energy_eV_per_atom": 3.25, "band_gap_eV": 0.0, "states_at_fermi_level_per_eV_per_atom": 0.22, "unenhanced_sommerfeld_coefficient_mJ_per_K2_per_mol_of_atoms": 0.51, "density_g_per_cm3": 6.82, "volume_Å3_per_atom": 16.41, "magnetic_order": "none", "dimensions_of_bonding": 3, "is_polar": false, "nearest_neighbours_Å": {"Ag–Al": 2.78}, "neighbours": {"Ag": "6 Al at 2.78 Å and 6 Ag at 2.93 Å [anticuboctahedron]", "Al": "6 Ag at 2.78 Å and 6 Al at 2.93 Å [anticuboctahedron]"}, "lowest_mixture_of_other_formulas": [{"formula": "Ag3Al", "space_group": "R3", "share_of_atoms": 0.667, "formation_energy_eV_per_atom": -0.064, "structure_is_from": "the Materials Project"}, {"formula": "Al", "share_of_atoms": 0.333}], "energy_above_that_mixture_meV_per_atom": 22}, "measured": ["Measured on AlAg (R-3m): volume 17.18 Å³/atom (diffraction)."], "structure": {"cell": {"a": 2.926, "c": 4.428}, "sites": [["Ag", "1a", 0, 0, 0], ["Al", "1d", "1/3", "2/3", 0.5]], "relaxed_in": "r²SCAN", "before_relaxation": {"source": "a calculated one from the Materials Project", "space_group": "P-6m2", "cell": {"a": 2.926, "c": 4.428}, "sites": [["Ag", "1a", 0, 0, 0], ["Al", "1d", "1/3", "2/3", 0.5]]}}, "notes_on_the_results": {"notes": ["Another structure of this formula, one from Alexandria in space group Pmmn, lies 22 meV per atom below the crystal. That structure has a formation energy of −0.043 eV per atom and 16.4 Å³ per atom, and is listed with 4 atoms in its primitive cell. On its own mesh of k-points, that structure's gap is zero in r²SCAN.", "Another structure of this formula, in space group R-3m, lies 4 meV per atom below the crystal, which counts as a tie, and has nearly the same volume.", "No lower state came from starting with parallel spins."]}, "run_times": {"relaxation_and_ground_state": ["The learned potential PET-MAD, first guess at the structure, which DFT may not use (2 atoms): 11 s on 4 vCPUs (Intel Xeon).", "r²SCAN single point, 4 runs (2 atoms): from 3 s (1,960 k-points, light settings) to 11 s (320 k-points, spin-polarised) on 4 vCPUs, summing to 29 s.", "r²SCAN relaxation, 2 runs (2 atoms): 6 s (3,179 k-points, 5 steps) and 15 s (7,935 k-points, 6 steps) on 4 vCPUs (Intel Xeon 6975P-C).", "r²SCAN single point with band energies (2 atoms, 1,521 k-points, bands at 434 k-points): 10 s on 4 vCPUs (Intel Xeon Platinum 8259CL).", "Together these used 4.7 vCPU-minutes."]}}